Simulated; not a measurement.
{"formula": "Nd2Zr2O7", "space_group": "Fd-3m", "property": "the electronic and static permittivities, Born charges and optical vibrations at Γ", "method": {"name": "the dielectric response, starting from the crystal as relaxed in HSE06+D3", "program": "our DFT code", "run_in": "HSE06+D3", "as_run": ["Our DFT code calculated the response to a field and the vibrations at Γ by perturbation theory in HSE06+D3, for the relaxed crystal. The force constants come from a coarser k-mesh than usual, and are corrected by the change that r²SCAN shows between the two."], "by_quantity": ["birefringence: HSE06+D3, of the electrons alone, at long wavelengths; in size", "refractive index: HSE06+D3, of the electrons alone, at long wavelengths"], "in_general": "Perturbation theory gives the electronic permittivity and, except in most magnets, the Born charges. Where it can't take the ground state's functional, another stands in. Harmonic vibrations give the ions' part. Against measurements, r²SCAN's electronic permittivity was typically 5% off (HSE06's 2%), at worst 31% high or 66% low, and the top frequency 3%. Across 120 crystals, r²SCAN's static permittivity was typically 4% off below 20, and 21% above. Our DFT code gives the electrons' response and force constants. A repeat uses VASP. Our own scripts take slopes where runs give only forces or Berry phases, impose symmetry and sum rules, find the modes, and apply Gonze and Lee's formulas.", "caveats": ["Our PAW files hold the 4f electrons of Nd in the core, as those of a trivalent ion, so its 4f moments and levels are left out unless a method treats that shell by name."]}, "notes": ["Our DFT code calculated the response to a field and the vibrations at Γ by perturbation theory in HSE06+D3, for the relaxed crystal. The force constants come from a coarser k-mesh than usual, and are corrected by the change that r²SCAN shows between the two."], "structure": {"origin_choice": 2, "cell": {"a": 10.608}, "sites": [["Nd", "16c", 0, 0, 0], ["Zr", "16d", 0.5, 0.5, 0.5], ["O", "8a", 0.125, 0.125, 0.125], ["O", "48f", 0.4154, 0.125, 0.125]], "relaxed_in": "HSE06+D3", "starting_structure": "a measured one from the Crystallography Open Database"}, "values": {"electronic_permittivity": 4.18, "static_permittivity": 28.5, "refractive_index": 2.046, "birefringence": 0, "lowest_optical_vibration_at_Γ_in_cm⁻¹": 52, "highest_vibration_at_Γ_without_the_longitudinal_shift_in_cm⁻¹": 780, "highest_vibration_at_Γ_with_the_longitudinal_shift_in_cm⁻¹": 780}, "notes_on_the_results": {"notes": ["Electronic permittivity ε∞, with the ions held: 4.18. Well below the gap and above the vibrations, the mean gives a refractive index of 2.046.", "Born charges in e, as means over directions: Nd +4.07, Zr +5.51 (principal values +4.80, +5.86 and +5.86), O1 −2.76, O2 −2.73 (principal values −3.85, −2.43 and −1.92).", "Static permittivity, with the ions free and the cell held: 28.5. Of the 24.3 that the ions add to the mean, 7.89 comes from the vibration at 200 cm⁻¹ (kinetic energy 49% Zr and 42% O), 6.81 from that at 344 cm⁻¹ (50% Zr and 41% O) and 6.29 from that at 129 cm⁻¹ (83% Nd and 12% O). The lowest vibration that adds 0.1 or more is at 100 cm⁻¹ (48% Zr, 40% Nd and 12% O), and adds 2.47. The polar vibrations' mean frequency, weighted by what each adds and taken over inverse squares, is 166 cm⁻¹.", "Optical vibrations at Γ, without the longitudinal shift, run from 52 to 780 cm⁻¹, and number 63. The lowest one's kinetic energy is 99% Nd, and the highest one's 100% O. With the field that a long polar wave brings, the polar vibrations reach 693 cm⁻¹ at most, so the highest frequency is still the 780 of one that isn't polar."]}, "run_times": {"this_calculation": ["Our DFT code, HSE06+D3 DFPT Γ-point phonons with their ground state (22 atoms, 16 k-points): 8.9 min on 16 vCPUs (AMD EPYC).", "Our DFT code, r²SCAN DFPT Γ-point phonons with their ground state, 2 runs (22 atoms): 76 s (3×3×3 k-mesh) and 95 s (16 k-points) on 16 vCPUs.", "Our DFT code, HSE06 single point (22 atoms, 2×2×2 k-mesh): 25 s on 16 vCPUs (AMD EPYC).", "Our DFT code, HSE06 DFPT permittivity and Born charges with their ground state (22 atoms, 2×2×2 k-mesh, 4×4×4 k-mesh for the field's response in a reduced basis, 2×2×2 k-mesh for the exact exchange in that response): 11 min on 16 vCPUs (Intel Xeon).", "Together these used 6.1 vCPU-hours."]}}